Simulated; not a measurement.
{"formula": "CsPa(AsO4)2", "space_group": "P-3m1", "property": "Bader charges", "method": {"name": "r²SCAN, with Bader's analysis of the density", "program": "our DFT code", "known_error": "In our tests on over 100 crystals, our DFT code's and VASP's mean charges of an element differed by 0.01 e in the median, and by about 0.3 e at most, in perchlorates, where our DFT code's match a calculation with all the electrons."}, "notes": ["Sites are numbered by element in the order of the structure's list, and are given only where an element's atoms differ by 0.05 e or more.", "A Bader charge is not an oxidation state: in a salt it's usually smaller, and in an alloy it also counts how the atoms share the space.", "Our own script averages the atoms' charges, and gives any maximum of the density on a bond between two like atoms of a non-metal or metalloid to those atoms.", "The values leave out spin–orbit coupling.", "The remaining notes are on the crystal's structure and ground state.", "Few compounds of Pa have been made, so a missing competing phase is likelier than usual.", "Where empty 5f levels set the gap, that in r²SCAN can be far narrower than a hybrid functional's, and we haven't tested it against measurement.", "With spin–orbit coupling a gap in r²SCAN is usually too narrow, so it needn't be nearer the real one than the gap without."], "values": {"mean_charges_e": {"Cs": 0.92, "Pa": 3.14, "As": 2.84, "O": -1.22}, "charges_of_unlike_sites_e": {"O1": -1.17, "O2": -1.23}, "mean_basin_volumes_Å3": {"Cs": 38.6, "Pa": 15.8, "As": 8.3, "O": 18.8}}, "structure": {"cell": {"a": 5.707, "c": 8.817}, "sites": [["Cs", "1a", 0, 0, 0], ["Pa", "1b", 0, 0, 0.5], ["As", "2d", "1/3", "2/3", 0.2763], ["O", "2d", "1/3", "2/3", 0.0919], ["O", "6i", 0.1751, 0.8249, 0.3546]], "relaxed_in": "r²SCAN", "starting_structure": "a calculated one from the Alexandria database"}, "ground_state": {"method": "r²SCAN", "program": "our DFT code", "energy_above_hull_meV_per_atom": 0, "magnetic_order": "none"}, "notes_on_the_results": {"notes": ["The basins leave out 11% of the cell, where the density is under 0.001 electrons per bohr³."]}, "run_times": {"this_property": ["Our DFT code, r²SCAN single point with Bader charges (12 atoms, 240 k-points): 23 s on 4 vCPUs (Intel Xeon)."]}}